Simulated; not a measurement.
{"formula": "Mg2Ir3P", "space_group": "R-3m", "property": "Bader charges", "method": {"name": "r²SCAN, with Bader's analysis of the density", "program": "our DFT code", "known_error": "In our tests on over 100 crystals, our DFT code's and VASP's mean charges of an element differed by 0.01 e in the median, and by about 0.3 e at most, in perchlorates, where our DFT code's match a calculation with all the electrons."}, "notes": ["A Bader charge is not an oxidation state: in a salt it's usually smaller, and in an alloy it also counts how the atoms share the space.", "Our own script averages the atoms' charges, and gives any maximum of the density on a bond between two like atoms of a non-metal or metalloid to those atoms.", "Electrons between the atoms, as in an electride, count as an atom's unless the density has a maximum there.", "The values leave out spin–orbit coupling."], "values": {"mean_charges_e": {"Mg": 1.64, "Ir": -1.06, "P": -0.1}, "mean_basin_volumes_Å3": {"Mg": 5.6, "Ir": 22.2, "P": 13.4}}, "structure": {"cell": {"a": 5.373, "c": 10.936}, "sites": [["Mg", "6c", 0, 0, 0.375], ["Ir", "9d", 0.5, 0, 0.5], ["P", "3a", 0, 0, 0]], "relaxed_in": "r²SCAN", "starting_structure": "a calculated one from the Alexandria database"}, "ground_state": {"method": "r²SCAN", "program": "our DFT code", "energy_above_hull_meV_per_atom": 24, "magnetic_order": "none"}, "run_times": {"this_property": ["Our DFT code, r²SCAN single point with Bader charges (6 atoms, 11×11×11 k-mesh): 17 s on 4 vCPUs (AMD EPYC)."]}}